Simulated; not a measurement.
{"formula": "Eu3Au2", "space_group": "R-3", "property": "orbital make-up of the electronic states", "method": {"name": "r²SCAN, with Löwdin's projections of the states", "program": "our DFT code", "known_error": "In our tests on 61 crystals, our DFT code and VASP agreed within 0.05 eV on a centre and 1 point on a share nine times in ten, but another choice of orbitals often changes a share by 10 to 60% of itself, and typically moves a centre by 0.1 eV, or by 0.3 for an early metal's d and 0.7 for a metal's p."}, "notes": ["Our DFT code projects the states on free atoms' orbitals, made orthogonal by Löwdin's method, and our own script averages over energy, so counts and shares are approximate.", "A shell's centre is the mean energy of the middle 80% of its filled states, over all its element's atoms, and its marks are the means around their 10% and 90% points. Its count includes its share of the bonds, so a formally empty shell has one too.", "Energies are from the Fermi level, and states are counted down to −12 eV, or −17 for Eu 5d. A shell may have gaps between its marks, so its centre is a mean and needn't be a level. Weight in a distant band can pull a mark far out, and the centre too.", "Densities of states are of both spins, and are converged to about 5%, except beside narrow peaks and in dips. Those at the Fermi level are averaged over about 0.1 eV, so beside a steep edge they take in its tail.", "The rest of the states lies in shells that aren't named, such as most elements' outer s, or in no orbital, as between the atoms. Most metals' empty p shells aren't projected on, so their neighbours' counts and shares take in part of that weight.", "The d shell of Eu is wide enough to take in part of the neighbours' states, so its weight in the filled states and at the Fermi level can be too high.", "These states are calculated without spin–orbit coupling, which would split Au 5d and Eu 4f.", "The remaining notes are on the crystal's structure and ground state.", "r²SCAN puts Eu's filled 4f levels too high, which narrows the gap of a compound of divalent Eu or closes it, and its volume can be 5% too small.", "r²SCAN can choose the wrong magnetic order in a metal."], "values": {"filled_shells": {"Eu 5d": {"electrons_per_atom": 1.5, "centre_eV": -2.32, "lower_mark_eV": -5.2, "upper_mark_eV": -0.3}, "Eu 4f": {"electrons_per_atom": 6.9, "centre_eV": -0.53, "lower_mark_eV": -0.7, "upper_mark_eV": -0.4}, "Au 5d": {"electrons_per_atom": 9.6, "centre_eV": -4.95, "lower_mark_eV": -5.4, "upper_mark_eV": -4.5}}, "states_at_the_fermi_level_per_eV_per_atom": 0.73, "mean_states_per_eV_per_atom_in_ranges_from_the_fermi_level": {"−1.5 to 0 eV": 3.2, "−0.3 to 0 eV": 0.74, "0 to 0.3 eV": 0.87, "0 to 1.5 eV": 1.01}, "shares_at_the_fermi_level_percent": {"Eu 5d": 56, "Eu 4f": 23, "Au 5d": 2, "the rest": 19}, "states_at_the_fermi_level_per_eV_per_atom_of_its_element": {"Eu 5d": 0.68, "Eu 4f": 0.28, "Au 5d": 0.041}}, "structure": {"cell": {"a": 9.278, "c": 17.944}, "sites": [["Eu", "3a", 0, 0, 0], ["Eu", "6c", 0, 0, 0.1999], ["Eu", "18f", 0.0053, 0.2526, 0.5929], ["Au", "18f", 0.022, 0.6119, 0.5687]], "relaxed_in": "r²SCAN", "starting_structure": "a calculated one from the Materials Project"}, "ground_state": {"method": "r²SCAN", "program": "our DFT code", "energy_above_hull_meV_per_atom": 0, "magnetic_order": "ferromagnetic"}, "notes_on_the_results": {"notes": ["Within 1.5 eV of the Fermi level the density of states, per eV and atom and averaged over about 0.1 eV, is highest (15.22) at −0.50 eV. It stays above half of that from −0.68 to −0.38 eV. Within 1.5 eV of the Fermi level it is lowest (0.22) at the lower end of that range."]}, "run_times": {"this_property": ["Our DFT code, r²SCAN single point with density of states (15 atoms, 5×5×5 k-mesh, 9×9×9 k-mesh for the density of states, spin-polarised): 2.6 min on 16 vCPUs (AMD EPYC)."]}}